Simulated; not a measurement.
{"formula": "Sr3Pt7Zn2", "space_group": "R-3m", "property": "relaxed structure and formation energy", "method": {"name": "r²SCAN", "program": "our DFT code", "known_error": "On alloys and other crystals with few anions or none in our tests, it missed measured formation enthalpies by 0.05 eV per atom and volumes by 1.5% on average. Its competing phases and elements may have used any of our builds. Put on one zero, their energies agreed within 0.13 meV per atom in nine of ten, but about one magnetic run in fifty ended in another state."}, "notes": ["A learned potential took the relaxation's first steps, and DFT finished it. No distortion of lower symmetry was looked for, except any that an order of spins or orbitals brings, so the crystal may be unstable against one.", "The values with spin–orbit coupling rest on a further run, with no atom moved. All the others leave it out. In our tests on six compounds, our DFT code and VASP differed by 0.01 eV per atom on average in the coupling's effect on the formation energy.", "The hull is built from a list of measured and predicted phases of these elements, in the same method. Most of those were relaxed by a learned potential and then loosely by DFT, which in a few left the potential's cell as it was.", "In our tests the cohesive energies of 22 transition metals missed by 0.4 eV per atom on average, and a compound carries its elements' errors in proportion.", "The states at the Fermi level are averaged over about 0.1 eV.", "A label such as Sr1 counts that element's sites, in the structure's order.", "The formation energy is relative to fcc Sr (ferromagnetic in r²SCAN, unlike the real metal; the moments lower that metal by about 8 meV per Sr atom), fcc Pt and hcp Zn.", "Our list of phases has no other structure of this formula, so none was compared."], "values": {"formation_energy_eV_per_atom": -0.881, "energy_above_hull_meV_per_atom": 6, "cohesive_energy_eV_per_atom": 4.89, "band_gap_eV": 0.0, "states_at_fermi_level_per_eV_per_atom": 0.46, "unenhanced_sommerfeld_coefficient_mJ_per_K2_per_mol_of_atoms": 1.09, "density_g_per_cm3": 12.77, "volume_Å3_per_atom": 19.07, "magnetic_order": "none", "formation_energy_with_spin_orbit_eV_per_atom": -0.847, "band_gap_with_spin_orbit_eV": 0.0, "states_at_fermi_level_with_spin_orbit_per_eV_per_atom": 0.5, "dimensions_of_bonding": 3, "is_polar": false, "nearest_neighbours_Å": {"Pt–Zn": 2.58, "Pt–Pt": 2.77, "Sr–Pt": 3.2, "Sr–Zn": 3.21}, "neighbours": {"Sr1": "6 Zn at 3.21 Å, 12 Pt at 3.44 Å and 2 Sr at 3.61 Å", "Sr2": "12 Pt (6 at 3.20, 3 at 3.28 and 3 at 3.32 Å) and 4 Sr (3 at 3.47 and 1 at 3.61 Å)", "Pt1": "6 Pt at 2.77 Å and 6 Sr at 3.28 Å [icosahedron]", "Pt2": "2 Zn at 2.58 Å, 5 Pt (3 at 2.77 and 2 at 2.79 Å) and 5 Sr (2 at 3.20, 1 at 3.32 and 2 at 3.44 Å) [icosahedron]", "Zn": "6 Pt at 2.58 Å, 3 Sr at 3.21 Å and 3 Zn at 3.21 Å"}, "lowest_mixture_of_other_formulas": [{"formula": "SrPt2", "space_group": "Fd-3m", "share_of_atoms": 0.5, "formation_energy_eV_per_atom": -0.946, "structure_is_from": "the Materials Project"}, {"formula": "SrPt3Zn2", "space_group": "P6/mmm", "share_of_atoms": 0.5, "formation_energy_eV_per_atom": -0.828, "structure_is_from": "Alexandria"}], "energy_above_that_mixture_meV_per_atom": 6}, "structure": {"cell": {"a": 5.563, "c": 25.611}, "sites": [["Sr", "3a", 0, 0, 0], ["Sr", "6c", 0, 0, 0.1409], ["Pt", "3b", 0, 0, 0.5], ["Pt", "18h", 0.1661, 0.8339, 0.2546], ["Zn", "6c", 0, 0, 0.3335]], "relaxed_in": "r²SCAN", "before_relaxation": {"source": "a calculated one from the Alexandria database", "space_group": "R-3m", "cell": {"a": 5.613, "c": 25.819}, "sites": [["Sr", "3a", 0, 0, 0], ["Sr", "6c", 0, 0, 0.1407], ["Pt", "3b", 0, 0, 0.5], ["Pt", "18h", 0.1659, 0.8341, 0.2541], ["Zn", "6c", 0, 0, 0.3336]]}}, "notes_on_the_results": {"notes": ["The relaxed crystal is itself among the listed phases, one from Alexandria.", "No lower state came from starting with parallel spins."]}, "run_times": {"relaxation_and_ground_state": ["The learned potential PET-MAD, first guess at the structure, which DFT may not use (12 atoms): 10 s on 4 vCPUs (AMD EPYC).", "Our DFT code, r²SCAN single point, 5 runs (12 atoms): from 11 s (49 k-points, spin-polarised) to 20 s (392 k-points) on 4 vCPUs (AMD EPYC), summing to 79 s.", "Our DFT code, r²SCAN relaxation, 2 runs (12 atoms): 10 s (196 k-points, 5 steps) and 11 s (392 k-points, 3 steps) on 16 vCPUs (AMD EPYC).", "Our DFT code, r²SCAN single point with band energies (12 atoms, 196 k-points, bands at 98 k-points): 14 s on 16 vCPUs (AMD EPYC).", "Our DFT code, r²SCAN single point with density of states (12 atoms, 108 k-points, 864-point k-mesh for the density of states): 11 s on 16 vCPUs (AMD EPYC).", "Our DFT code, r²SCAN+SOC single point with density of states (12 atoms, 108 k-points, 864-point k-mesh for the density of states): 30 s on 16 vCPUs (AMD EPYC).", "Together these used 26 vCPU-minutes."]}}